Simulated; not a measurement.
{"formula": "Sr2BiIrO6", "space_group": "R-3", "property": "Mössbauer parameters", "of": {"nucleus": "193Ir"}, "method": {"name": "r²SCAN", "program": "dft", "known_error": "These runs use the DFT code's usual PAW data, as the ground state did."}, "notes": ["The hyperfine field rests on the calculated magnetic order, leaves out its orbital and dipolar parts, which can be as large, and isn't given as a value. It has hardly been tested at this nucleus, and may be several times off.", "Spin–orbit coupling is left out, which can move the gradients at and beside Bi and Ir. In our tests it moved some heavy elements' by next to nothing, and Bi's in Bi₂Se₃ by over half.", "The gradients are those of the magnetic state, whose order, uneven filling of the orbitals or slight distortion can give a site a gradient or an asymmetry that the structure's symmetry forbids.", "The gradient at Ir depends on how its open d shell is filled, which spin–orbit coupling, left out here, can change. In our tests on four salts of Fe with nearly degenerate d orbitals, the splittings were mostly 1.6 to 3 times too large.", "The remaining notes are on the crystal's structure and ground state.", "With spin–orbit coupling a gap in r²SCAN is usually too narrow, so it needn't be nearer the real one than the gap without.", "The magnetic orders were compared without spin–orbit coupling, which is strong on Ir, and can change which is lowest.", "r²SCAN can choose the wrong magnetic order, or give one to a crystal that really has none."], "caution": "The crystal's structure or ground state is in some doubt; see the notes after the results.", "structure": {"cell": {"a": 5.995, "c": 13.779}, "sites": [["Sr", "6c", 0, 0, 0.2599], ["Bi", "3a", 0, 0, 0], ["Ir", "3b", 0, 0, 0.5], ["O", "18f", 0.0343, 0.432, 0.2475]], "relaxed_in": "r²SCAN", "starting_structure": "a calculated one, made by putting other elements into a structure from the Materials Project or the Crystallography Open Database and relaxing it with the learned potential PET-OMat"}, "values": {"sites": {"Ir": {"isomer_shift_mm_per_s": -0.23, "quadrupole_splitting_mm_per_s": -4.79, "Vzz_1e21_V_per_m2": -31.1, "asymmetry": 0, "Vzz_axis": "along c", "contact_hyperfine_field_T": null}}}, "ground_state": {"method": "r²SCAN", "program": "dft", "energy_above_hull_meV_per_atom": 52, "magnetic_order": "antiferromagnetic"}, "notes_on_the_results": {"notes": ["The parameters are for atoms at rest. Velocities are for the γ ray of 73 keV. The splitting has the sign of eQVzz, for the ground level's tabulated quadrupole moment Q of +751 mb (Stone, IAEA, INDC(NDS)-0833, 2021).", "At Ir the calculation gives a contact hyperfine field of size 60.1 T.", "By Löwdin's projections in the DFT code, Ir's d orbitals hold 6.77 electrons, and dxy + dx²−y² − (dxz + dyz)/2 − dz² is −0.42, with z along the axis of Vzz. These counts move charge from anions to cations, so they compare only between sites with like neighbours, and to about 0.03 electron. A positive imbalance makes Vzz more positive, but uneven p orbitals, which aren't counted, often outweigh it.", "The isomer shift is against Ir metal, from the density at the nucleus by a straight line that is fitted to the measured shifts of 7 sites. So few sites make the known error itself unsure, and five of them are complex ions, which we calculated in salts of our own choice.", "The remaining notes are on the crystal's structure and ground state.", "Without a U, the gap in r²SCAN of a compound with moments on an open d shell can be several times too narrow."]}, "run_times": {"this_property": ["r²SCAN single point with electric field gradients (20 atoms, 392 k-points, spin-polarised): 64 s on 16 vCPUs (Intel Xeon).", "r²SCAN single point (20 atoms, 392 k-points, spin-polarised): 52 s on 16 vCPUs (AMD EPYC).", "Together these used 31 vCPU-minutes."]}}